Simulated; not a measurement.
{"film": "Ru", "face": "Ru(0001)", "precursor": "Ru(tmm)(CO)3", "co_reactants": ["HI", "H2"], "abbreviations": {"tmm": "trimethylenemethane, C4H6"}, "about": "A calculated cycle of thermal atomic layer deposition (ALD), in growth on one face of the film itself, so it says nothing of nucleation on another material. Its values are calculated, and use a measurement only where they say so. The precursor and the process may never have been tried, and volatility wasn't calculated. * marks an adsorbed species, (g) a gas and (s) a solid. Formulas show which atoms are joined, and no multiple bonds.", "caveat": "In rev-vdW-DF2's tests of this slab with Cl, CO and an adatom, a finer k-mesh than the energies' moved an energy of adsorption by up to 0.01 eV (0.5%), a wider cell (where the site was the same) by 0.01 eV (0.6%), and more held layers by 0.07 eV (3.3%), where the percentages are of those energies' mean size.", "series": ["Thermal ALD on Ru(0001) with HI and then H2, in which the metal's precursor changes", "Thermal ALD on Ru(0001) from Ru(tmm)(CO)3, in which the co-reactant changes", "Thermal ALD from Ru(tmm)(CO)3 and HI and then H2, in which the film or its face changes"], "conditions": "Ru(tmm)(CO)3 at 10 Pa for 2 s, then HI at 100 Pa for 10 s, then H2 at 100 Pa for 10 s, each followed by 5 s in vacuum.", "method": {"slab": "The slab was cut from the crystal at rev-vdW-DF2's lattice (a = 2.711, c = 4.276 Å), and is 6.4 Å thick, with its lowest 50% of atoms held.", "dft": "Plane-wave PAW DFT in our DFT code. Each adsorbed fragment and each step was calculated alone on a slab about 11 to 14 Å wide. Learned potentials proposed poses and paths, and rev-vdW-DF2 gave the structures and the adsorbates' harmonic vibrations. r²SCAN+rVV10, optB88-vdW and RPBE are single points on those. optB88-vdW is close kin to rev-vdW-DF2, so their agreement shows little. RPBE has no dispersion, and can leave a molecule unbound on those structures, which acts as a false barrier to its landing, so its kinetics means little for bulky precursors.", "network": "The steps were listed by rule: the loss of each ligand, the scissions of small fragments, chosen transfers of H and of ligands, and the ways to volatile products. A step outside that list may be faster. A metal complex or silane that any of our cycles doses is taken only in the pose in which it lands, even where a step makes it on the face. Some have a form that is lower by 0.2 to about 2 eV, so such a step can be far too slow. A larger ligand breaks down only by the one or two routes that a rough search with the learned potential PET-MAD found easiest, and takes H in one order. That choice matters: for one Ru precursor, adding other cycles' carbon fragments cut the growth 7 to 600 times, and the precursor's own deposition thousands of times.", "rates": "Harmonic transition-state theory, on the adsorbates' own modes less a saddle's lowest, with those under 50 cm⁻¹ raised to that, and ideal gases with their full entropy. There's no tunnelling, and equivalent paths count once. Diffusion and a molecule's landing in its adsorbed state are assumed to have no barrier. An atom joins or leaves a solid, with no barrier, as a bare adatom. On a flat face a lone one usually lies well above the solid, so the last ligand may leave more easily at a real step or island. A metal atom can also do so with one of the face's O, as at a kink, and in a further run with one halogen. Either can give etching, which may or may not be real. Where DFT's layers of a compound film's own elements, or of Al or Zn, gather into islands, atoms also pass straight between those and the solids, which can speed etching as well as growth, though a step's values are a lone adatom's. Other atoms first have to leave theirs.", "simulation": "Our own mean-field rate equations, with 15 sites a nm² and nothing fitted to measurements, ran from the clean face for up to 100 cycles. Residues can go on building up for thousands, so even a growth that isn't marked as still changing may later fall, or stop. By-products never return, one with a metal, Si or B but no C or H leaves no faster than its vapour pressure in that functional allows (where it isn't also a reactant, and the calculated solids and 100 Pa of O2 can make it up; RPBE's is often many powers of ten above the others', and can give false etching), and the face keeps its structure. In a cycle, residues stay on top and block the face, and a solid that their chemical potentials favour is only noted. The precursor was also run by itself, on the steps that all its cycles on this face share, and once more with its metal's carbides, nitrides, oxides and phosphides free to grow and one atomic layer of the film within reach. Any carbon of its own can also become graphite, with no barrier, in a third such run, and in no other. In those three its own O, and its N except on a nitride, are crowded as its other fragments are. No other solid has a surface of its own, so the model can miss the growth of an oxide that ends a real window. The cycles ended sooner only where they repeated exactly, or were very slow to integrate. Any others are marked as still changing if their deposit varied by over 5% plus 0.005 atoms a nm² in the last 30, unless they swing. A swing's mean can depend on the time steps. Bare foreign adatoms that are under 1e-20 a site name no solid, unless the face also holds islands of them, or bare carbon chains.", "crowding": "A fragment's binding weakens as in DFT's layers of it, or of one with the same two or more atoms other than H, and steeply beyond the densest, which a small cell can make too sharp for a large ligand. Any other, and NH3, is raised by the layer's spreading pressure times its van der Waals footprint, and if it's volatile by at most its binding. Any attraction in DFT's layers is left out, unless single atoms gather into islands. A gas with a calculated vapour pressure counts as volatile above 1e-4 Pa, a sharp switch that can itself start or stop the growth. Only this cycle's own layers lend their curves, so another cycle on this face may crowd the same fragment differently. A molecule that may lie on top of the layer takes almost no room, so one that evaporates slowly can pile up past a layer. A metal complex's saddle is raised as its reactants are, and any other by the mean of its two sides. There are no hydrogen bonds between unlike species, so NH3 and H2O are hindered too much. In 5678 of our rev-vdW-DF2 calculations of a fragment or a saddle in a layer of another, made after this rule was chosen, the mean rise was 0.52 eV, and 0.80 eV by this rule, whose mean error was 0.50 eV (77% of the rises' mean size). 40% of those layers were of O, CO, Cl or F, and 75% on pure metals. A full layer can jam, since a step's products need their whole size in it, which can give a false lack of growth. Growth can be very sensitive to those sizes: making one residue 7% smaller cut one cycle's a hundredfold, and giving fragments that differ only in H their own sizes, in place of one, moved some onsets by over 200 K, in several functionals alike. The model also assumes that H crowds only H, that bare metal atoms crowd only each other, that a co-reactant's own O, N, halogen, Si, B, Al or Zn species crowd only each other (but for O beside a halide or oxide precursor), and that all the rest crowd each other. In DFT's layers those groups do crowd each other. The assumption stands in for a real layer's defects and for reactions on top of it, so the groups' amounts can add up to more than a real face holds. One further run has a single group. Where a layer was calculated in two cells, and its lone fragment binds more strongly in the wider one than in the narrower, that gain is left out, as is any smaller repulsion."}, "checks_against_measurements": ["This model missed our pass mark against published processes (70% of each outcome right, and temperatures within 50 K, better than guessing their median and 75% in order). So did an earlier version, whose cases guided its changes. It ran at its own doses, on flat faces, and is fitted to no case, but wasn't built blind to any. Growth counted, self-limited or not, at any temperature that the paper tried, unless one foreign solid stayed favoured. The figures are rev-vdW-DF2's. Its new cases are too few for a pass. Of 6 processes that grew the metal, it grew it in 3, but all of those are just old cases with one more dose. In 6 that grew an oxide or a nitride, it grew no metal, but nothing else either. For 7 precursors, its temperatures of decomposition were a mean 219 K from the published ones (42% of the absolute temperature; +162 K with its sign), or 120 K (23%; +40 K) if their carbon can become graphite, against 85 K for guessing their median. Many of the published ones are only upper bounds, and one is disputed. On the old cases, which are no test of the changes, it grew the metal in 19 of the 24 that did (RPBE in 4, and rev-vdW-DF2 in 2 if every adsorbate crowds every other), and wrongly in 3 of the 11 that didn't. It was off by 78 K (16%; +58 K) in 18 lowest reported temperatures of growth, against 47 K for guessing, and by 267 K (50%; +255 K) in 8 of decomposition, or 126 K (24%; +37 K) with graphite, against 86 K. Temperatures outside 50 to 650 °C count as those ends, and without graphite 9 of the 15 precursors didn't decompose below 650 °C. Most of the processes that grew the metal burn the ligands of Ru, Rh or Ir, and none confirms the model's growth from a chloride, or of a silicide or an aluminide.", "Against the tabulated enthalpies of 26 whole reactions of 12 precursors (halides, carbonyls and RuO₄), for each molecule of precursor, the mean absolute error was 1.57 eV (47% of the mean size) in rev-vdW-DF2, 1.59 (47%) in r²SCAN+rVV10, 1.94 (57%) in optB88-vdW and 1.76 (52%) in RPBE. Every one was too far uphill in every method, so the methods' spread doesn't show this error. VASP repeated three of them in all but RPBE, and was a further 0.05 to 0.36 eV uphill (2% to 13% of the error). In rev-vdW-DF2, 93 differences between them of over 0.3 eV (5.1 on average) were 15% off, and 95% had the right sign. So rev-vdW-DF2 missed our pass mark (0.5 eV and 15%). For 3 that burn two precursors' ligands, the mean absolute error was 5.53 eV (8.9% of the mean size) in rev-vdW-DF2, 4.46 (7.1%) in r²SCAN+rVV10, 5.67 (9.1%) in optB88-vdW and 4.88 (7.8%) in RPBE. So rev-vdW-DF2 missed our pass mark (the same).", "Against 15 barriers of small molecules on Ru, Rh, Ir and NiAl, derived from measurements (three are those of functionals that match molecular beams, one of them RPBE), the mean absolute error was 0.41 eV (46% of the mean size) in rev-vdW-DF2, 0.50 (55%) in r²SCAN+rVV10, 0.35 (39%) in optB88-vdW and 0.16 (18%) in RPBE. On average rev-vdW-DF2 put the 7 from the gas 0.56 eV (77%) too low, the 5 splittings on the surface 0.29 eV (31%) too low and the 3 recombinations 0.28 eV (22%) too high. In rev-vdW-DF2, 29 differences between them of over 0.2 eV (0.87 on average) were 58% off, and 86% had the right sign. So rev-vdW-DF2 missed our pass mark (0.2 eV and 25%, with differences under 50% off and 85% right in sign). RPBE met it. Trends between faces are barely tested. No measured case had a halogen, a precursor or a large ligand, or was on Mo or a silicide.", "Against 9 binding energies of H, O and small molecules on Ru, Rh and Ir, derived from measurements, the mean absolute error was 0.33 eV (29% of the mean size) in rev-vdW-DF2, 0.49 (43%) in r²SCAN+rVV10, 0.33 (29%) in optB88-vdW and 0.29 (25%) in RPBE. In rev-vdW-DF2, all of them were too strong. RPBE's error is mostly that of NH₃ and two alkanes, which it binds too weakly or not at all. In rev-vdW-DF2, 7 differences between them of over 0.2 eV (0.61 on average) were 25% off, and 100% had the right sign. So rev-vdW-DF2 missed our pass mark (0.2 eV and 25%, with differences under 50% off and 85% right in sign). Trends between faces are barely tested. No measured case had a halogen, a precursor or a large ligand, or was on Mo or a compound."], "this_network": {"fragments": 64, "steps": {"with a saddle": 85, "with no saddle on their lowest proposed path": 2, "with an estimated top": 3, "dropped, since a fragment of theirs falls apart by itself": 1}, "layers": 12}, "how_steps_are_given": "Each functional's list is the reaction energy and the barrier (electronic, in eV), and log10 of the rate constant per second at 200, 300 and 400 °C. All are for the bare face, and count from reactants that lie apart, so crowding changes them. A rate is the constant times each reactant's coverage, and a landing's is for one site at its dose's pressure. The bonds and the prefactor are rev-vdW-DF2's, and the prefactor goes with the electronic barrier at 300 °C. The lists of fastest steps rank only scissions, chosen transfers and desorption, and not additions or most other reverse steps, which may be faster.", "cycle": {"simulation": "rev-vdW-DF2's at 275 °C", "outcome": "self-limited growth, with solid C favoured", "its last cycle's balance for each Ru atom, to two figures, without traces but with side reactions, which an endless supply of gas can make huge": "Ru(tmm)(CO)3(g) + 5.5 HI(g) → Ru(s) + 0.32 CH3CHCH2(g) + 0.75 C2H4(g) + 0.3 C2H2(g) + 3 CO(g) + 1.1 H2(g) + 2.8 I2(g) + 0.95 CH4(g)", "doubt": "For its gases to leave at 275 °C, the model's crowding has to weaken their binding: I2's by at least 3.2 eV and C2H2's by at least 1.2 eV. On a real face they may stay, or react in another way.", "route": "One closed route along that cycle's net flows, for one unit of Ru. Others run beside it, so its net reaction needn't be the balance. On balance this route takes up no HI.", "net": {"reaction": "Ru(tmm)(CO)3(g) + 3 H2(g) → Ru(s) + C2H4(g) + 3 CO(g) + 2 CH4(g)", "electronic energy, and free energy at 200, 300 and 400 °C with each gas at 1 bar, in eV": {"rev-vdW-DF2": [0.34, -1.1, -1.45, -1.79], "r²SCAN+rVV10": [0.29, -1.15, -1.5, -1.84], "optB88-vdW": [0.27, -1.17, -1.52, -1.85], "RPBE": [-0.22, -1.66, -2.01, -2.35]}, "agreement": "The functionals agree on the sign at 300 °C, where they differ by up to 0.56 eV, or 35% of its mean size.", "by_other_methods": {"about": "Enthalpy at 298 K, partly from measurement. The gases and the solid's free atoms are in each method, in Gaussians, with rev-vdW-DF2's vibrations. The atoms condense by their elements' measured enthalpies of sublimation (CRC Handbook, 2000), and a compound forms from its elements in rev-vdW-DF2. It has no spin–orbit coupling, whose lowering of a heavy atom would put deposition further downhill. No rate or simulation uses it. Against the tabulated enthalpies of 12 reductions of gaseous halides and oxides by H₂, the mean absolute error was 0.46 eV (20% of the mean size) in ωB97M-V, 0.55 (23%) in ωB97M(2) and 0.35 (15%) in CCSD(T). So ωB97M-V missed our pass mark (0.5 eV and 15%). On the 26 reactions by which the slabs' methods were checked, the mean absolute error was 0.72 eV (21% of the mean size) in ωB97M-V, 0.85 (25%) in ωB97M(2) and 0.32 (9.4%) in CCSD(T). On the 3 that burn ligands, the mean absolute error was 1.68 eV (2.7% of the mean size) in ωB97M-V, 1.68 (2.7%) in ωB97M(2) and 0.32 (2.1%) in CCSD(T) (on the 1 that gave a value). No scored case had Rh or Ir.", "enthalpy_at_25_°C_eV": {"CCSD(T)": -0.42, "ωB97M-V": -1.03, "ωB97M(2)": -0.07}}}, "doses": [{"dose": "Ru(tmm)(CO)3", "sum": "Ru(tmm)(CO)3(g) + C* → Ru(s) + CH2CC* + 3 CO(g) + H2(g) + 2 CH*", "steps": [{"step": "Ru(tmm)(CO)3(g) → Ru(tmm)(CO)3*", "rev-vdW-DF2": [-3.4, 0.0, 3.7, 3.7, 3.6], "r²SCAN+rVV10": [-4.0, 0.0, 3.7, 3.7, 3.6], "optB88-vdW": [-3.22, 0.0, 3.7, 3.7, 3.6], "RPBE": [-1.07, 0.0, 3.7, 3.7, 3.6]}, {"step": "Ru(tmm)(CO)3* → Ru(CH2C(CH)CH2)(CO)3* + H*", "rev-vdW-DF2": [-0.92, 0.36, 10.1, 10.5, 10.9], "r²SCAN+rVV10": [-1.0, 0.38, 9.9, 10.4, 10.8], "optB88-vdW": [-0.76, 0.49, 8.8, 9.5, 10.0], "RPBE": [-0.58, 0.59, 7.6, 8.5, 9.2], "bonds_at_the_saddle": "C–H 1.55 Å", "log10_prefactor": 13.7}, {"step": "Ru(CH2C(CH)CH2)(CO)3* → Ru(CO)3* + CH2C(CH)CH2*", "note": "Its top isn't a converged saddle, but is held where a learned potential's was.", "rev-vdW-DF2": [-0.03, 0.51, 7.8, 8.9, 9.6], "r²SCAN+rVV10": [-0.03, 0.59, 7.0, 8.2, 9.0], "optB88-vdW": [-0.05, 0.41, 8.9, 9.8, 10.4], "RPBE": [-0.11, 0.17, 11.4, 11.8, 12.1], "log10_prefactor": 13.4}, {"step": "Ru(CO)3* → Ru(CO)2* + CO*", "note": "Its top isn't a converged saddle, but is held where a learned potential's was.", "rev-vdW-DF2": [-0.11, 0.21, 11.0, 11.3, 11.6], "r²SCAN+rVV10": [-0.18, 0.24, 10.7, 11.1, 11.4], "optB88-vdW": [-0.08, 0.23, 10.8, 11.2, 11.5], "RPBE": [-0.05, 0.26, 10.4, 10.9, 11.2], "log10_prefactor": 13.2}, {"step": "CH2C(CH)CH2* → CH2C(C)CH2* + H*", "rev-vdW-DF2": [-0.33, 0.27, 11.1, 11.5, 11.8], "r²SCAN+rVV10": [-0.38, 0.26, 11.2, 11.6, 11.8], "optB88-vdW": [-0.29, 0.3, 10.7, 11.2, 11.5], "RPBE": [-0.29, 0.3, 10.7, 11.2, 11.5], "bonds_at_the_saddle": "C–H 1.59 Å", "log10_prefactor": 13.8}, {"step": "CH2C(C)CH2* → CH2C(C)CH* + H*", "rev-vdW-DF2": [0.1, 0.64, 7.6, 8.6, 9.3], "r²SCAN+rVV10": [0.06, 0.63, 7.7, 8.7, 9.4], "optB88-vdW": [0.21, 0.74, 6.5, 7.7, 8.5], "RPBE": [0.19, 0.72, 6.8, 7.9, 8.7], "bonds_at_the_saddle": "C–H 1.65 Å", "log10_prefactor": 14.2}, {"step": "CH2C(C)CH* → CH2CC* + CH*", "rev-vdW-DF2": [-0.5, 0.8, 5.6, 7.0, 8.0], "r²SCAN+rVV10": [-0.6, 0.85, 5.0, 6.5, 7.6], "optB88-vdW": [-0.48, 0.77, 5.9, 7.2, 8.2], "RPBE": [-0.49, 0.66, 7.0, 8.2, 9.0], "bonds_at_the_saddle": "C–C 1.87 Å", "log10_prefactor": 14.0}, {"step": "Ru(CO)2* → Ru(CO)* + CO*", "rev-vdW-DF2": [0.18, 0.41, 9.1, 9.9, 10.5], "r²SCAN+rVV10": [0.25, 0.51, 8.0, 9.0, 9.7], "optB88-vdW": [0.07, 0.33, 10.0, 10.6, 11.1], "RPBE": [-0.23, 0.13, 12.1, 12.4, 12.6], "bonds_at_the_saddle": "Ru–O 3.27 Å", "log10_prefactor": 13.5}, {"step": "Ru(CO)* → Ru* + CO*", "rev-vdW-DF2": [-0.19, 0.27, 10.0, 10.5, 10.9], "r²SCAN+rVV10": [-0.21, 0.27, 9.9, 10.5, 10.8], "optB88-vdW": [-0.22, 0.26, 10.1, 10.5, 10.9], "RPBE": [-0.22, 0.31, 9.6, 10.2, 10.6], "bonds_at_the_saddle": "Ru–C 2.84 Å", "log10_prefactor": 12.9}, {"step": "CO* → CO(g)", "times": "3", "rev-vdW-DF2": [2.03, 2.03, -5.3, -1.7, 0.8], "r²SCAN+rVV10": [2.22, 2.22, -7.3, -3.4, -0.6], "optB88-vdW": [1.99, 1.99, -4.8, -1.3, 1.1], "RPBE": [1.65, 1.65, -1.2, 1.7, 3.7], "log10_prefactor": 16.2}, {"step": "C* + H* → CH*", "rev-vdW-DF2": [-0.05, 0.79, 4.9, 6.4, 7.5], "r²SCAN+rVV10": [0.04, 0.86, 4.2, 5.8, 7.0], "optB88-vdW": [-0.11, 0.79, 5.0, 6.4, 7.5], "RPBE": [-0.12, 0.78, 5.1, 6.6, 7.6], "bonds_at_the_saddle": "C–H 1.62 Å", "log10_prefactor": 13.4}, {"step": "2 H* → H2*, with no saddle by assumption", "note": "Many starts of H2* fell apart as they relaxed on the learned potential PET-MAD, so the simulation lets it split and rejoin with no saddle, beside any path that has one. DFT didn't test that.", "reaction_energy_eV": {"rev-vdW-DF2": 0.71, "r²SCAN+rVV10": 0.77, "optB88-vdW": 0.67, "RPBE": 0.66}}, {"step": "H2* → H2(g)", "rev-vdW-DF2": [0.52, 0.52, 9.1, 9.9, 10.5], "r²SCAN+rVV10": [0.69, 0.69, 7.3, 8.5, 9.3], "optB88-vdW": [0.44, 0.44, 9.9, 10.6, 11.1], "RPBE": [0.28, 0.28, 11.6, 12.0, 12.3], "log10_prefactor": 14.5}, {"step": "Ru* → Ru(s)", "reaction_energy_eV": {"rev-vdW-DF2": -1.34, "r²SCAN+rVV10": -1.37, "optB88-vdW": -1.26, "RPBE": -1.24}}]}, {"dose": "H2", "sum": "CH2CC* + 4 H2(g) + 2 CH* → C2H4(g) + 2 CH4(g) + C*", "steps": [{"step": "CH2CC* → CH2C* + C*", "rev-vdW-DF2": [-0.57, 1.02, 2.2, 4.1, 5.4], "r²SCAN+rVV10": [-0.69, 1.01, 2.3, 4.1, 5.4], "optB88-vdW": [-0.57, 1.03, 2.1, 4.0, 5.3], "RPBE": [-0.53, 1.03, 2.1, 4.0, 5.3], "bonds_at_the_saddle": "C–C 2.02 Å", "log10_prefactor": 13.1}, {"step": "H2(g) → H2*", "times": "4", "rev-vdW-DF2": [-0.52, 0.0, 5.8, 5.7, 5.7], "r²SCAN+rVV10": [-0.69, 0.0, 5.8, 5.7, 5.7], "optB88-vdW": [-0.44, 0.0, 5.8, 5.7, 5.7], "RPBE": [-0.28, 0.0, 5.8, 5.7, 5.7]}, {"step": "H2* → 2 H*, with no saddle by assumption", "times": "4", "note": "Many starts of H2* fell apart as they relaxed on the learned potential PET-MAD, so the simulation lets it split and rejoin with no saddle, beside any path that has one. DFT didn't test that.", "reaction_energy_eV": {"rev-vdW-DF2": -0.71, "r²SCAN+rVV10": -0.77, "optB88-vdW": -0.67, "RPBE": -0.66}}, {"step": "CH2C* + H* → CH2CH*", "rev-vdW-DF2": [0.52, 0.62, 6.5, 7.7, 8.5], "r²SCAN+rVV10": [0.57, 0.66, 6.1, 7.3, 8.2], "optB88-vdW": [0.5, 0.62, 6.5, 7.7, 8.5], "RPBE": [0.49, 0.6, 6.7, 7.8, 8.6], "bonds_at_the_saddle": "C–H 1.52 Å", "log10_prefactor": 13.1}, {"step": "CH2CH* + H* → C2H4*", "rev-vdW-DF2": [0.31, 0.59, 6.7, 7.9, 8.7], "r²SCAN+rVV10": [0.35, 0.62, 6.4, 7.6, 8.4], "optB88-vdW": [0.27, 0.59, 6.7, 7.9, 8.7], "RPBE": [0.28, 0.58, 6.8, 8.0, 8.7], "bonds_at_the_saddle": "C–H 1.57 Å", "log10_prefactor": 13.1}, {"step": "C2H4* → C2H4(g)", "rev-vdW-DF2": [1.45, 1.45, 1.4, 4.1, 6.0], "r²SCAN+rVV10": [1.72, 1.72, -1.5, 1.7, 3.9], "optB88-vdW": [1.28, 1.28, 3.3, 5.6, 7.3], "RPBE": [0.53, 0.53, 11.2, 12.2, 12.9], "log10_prefactor": 16.9}, {"step": "CH* + H* → CH2*", "times": "2", "rev-vdW-DF2": [0.59, 0.66, 6.1, 7.4, 8.2], "r²SCAN+rVV10": [0.65, 0.71, 5.5, 6.9, 7.8], "optB88-vdW": [0.57, 0.66, 6.1, 7.4, 8.2], "RPBE": [0.55, 0.62, 6.5, 7.7, 8.5], "bonds_at_the_saddle": "C–H 1.50 Å", "log10_prefactor": 13.1}, {"step": "CH2* + H* → CH3*", "times": "2", "rev-vdW-DF2": [0.19, 0.63, 6.2, 7.4, 8.3], "r²SCAN+rVV10": [0.24, 0.67, 5.7, 7.0, 7.9], "optB88-vdW": [0.13, 0.62, 6.3, 7.5, 8.4], "RPBE": [0.12, 0.6, 6.5, 7.7, 8.5], "bonds_at_the_saddle": "C–H 1.59 Å", "log10_prefactor": 12.9}, {"step": "CH3* + H* → CH4*", "times": "2", "rev-vdW-DF2": [0.52, 1.16, 1.8, 4.1, 5.7], "r²SCAN+rVV10": [0.67, 1.28, 0.6, 3.1, 4.8], "optB88-vdW": [0.31, 1.06, 2.9, 5.0, 6.5], "RPBE": [-0.01, 0.96, 4.0, 5.9, 7.2], "bonds_at_the_saddle": "C–H 1.56 Å", "log10_prefactor": 14.3}, {"step": "CH4* → CH4(g)", "times": "2", "rev-vdW-DF2": [0.13, 0.13, 11.4, 11.4, 11.4], "r²SCAN+rVV10": [0.18, 0.18, 10.8, 10.9, 11.0], "optB88-vdW": [0.16, 0.16, 10.9, 11.1, 11.1], "RPBE": [-0.11, 0.0, 13.0, 13.1, 13.1], "log10_prefactor": 12.5}]}]}, "competing_reactions": {"fastest_steps_of_each_reactant_and_ligand": {"Ru(tmm)(CO)3*": [{"step": "Ru(tmm)(CO)3* → Ru(CH2C(CH)CH2)(CO)3* + H*", "values": "as above"}, {"step": "Ru(tmm)(CO)3* → Ru(tmm)(CO)2* + CO*", "rev-vdW-DF2": [-0.79, 0.26, 9.1, 9.7, 10.1], "r²SCAN+rVV10": [-0.8, 0.28, 8.9, 9.4, 9.9], "optB88-vdW": [-0.86, 0.24, 9.4, 9.9, 10.2], "RPBE": [-0.97, 0.3, 8.7, 9.3, 9.8], "bonds_at_the_saddle": "Ru–C 2.22 Å", "log10_prefactor": 11.9}, {"step": "Ru(tmm)(CO)3* → Ru(CO)3* + tmm*", "note": "Its top is the highest of several saddles.", "rev-vdW-DF2": [-1.14, 0.41, 8.4, 9.1, 9.6], "r²SCAN+rVV10": [-1.18, 0.39, 8.6, 9.3, 9.7], "optB88-vdW": [-1.15, 0.49, 7.6, 8.4, 9.0], "RPBE": [-1.01, 0.68, 5.6, 6.8, 7.6], "bonds_at_the_saddle": "Ru–C 2.17 Å", "log10_prefactor": 12.7}, {"step": "Ru(tmm)(CO)3* → Ru(tmm)(CO)3(g)", "rev-vdW-DF2": [3.4, 3.4, -18.3, -12.0, -7.5], "r²SCAN+rVV10": [4.0, 4.0, -24.7, -17.2, -12.0], "optB88-vdW": [3.22, 3.22, -16.4, -10.3, -6.1], "RPBE": [1.07, 1.07, 6.5, 8.5, 9.9], "log10_prefactor": 17.9}], "HI*": [{"step": "HI* → H* + I*", "note": "Its top isn't a converged saddle, but is held where a learned potential's was.", "rev-vdW-DF2": [-2.42, 0.0, 12.5, 12.5, 12.5], "r²SCAN+rVV10": [-2.64, 0.0, 12.5, 12.5, 12.5], "optB88-vdW": [-2.32, 0.0, 12.4, 12.4, 12.4], "RPBE": [-2.24, 0.02, 12.3, 12.3, 12.3], "log10_prefactor": 12.5}, {"step": "HI* + O* → OH* + I*", "rev-vdW-DF2": [-1.69, 0.02, 12.2, 12.2, 12.2], "r²SCAN+rVV10": [-1.84, 0.02, 12.1, 12.1, 12.1], "optB88-vdW": [-1.62, 0.02, 12.2, 12.2, 12.2], "RPBE": [-1.57, 0.07, 11.6, 11.7, 11.8], "bonds_at_the_saddle": "I–H 1.71 Å, H–O 1.71 Å", "log10_prefactor": 12.3}, {"step": "HI* → HI(g)", "rev-vdW-DF2": [0.78, 0.78, 6.7, 8.0, 8.9], "r²SCAN+rVV10": [0.9, 0.9, 5.5, 7.0, 8.1], "optB88-vdW": [0.77, 0.77, 6.8, 8.1, 9.0], "RPBE": [0.17, 0.17, 13.0, 13.1, 13.1], "log10_prefactor": 14.9}], "H2*": [{"step": "H2* → 2 H*", "rev-vdW-DF2": [-0.71, 0.04, 13.0, 13.1, 13.1], "r²SCAN+rVV10": [-0.77, 0.02, 13.0, 13.1, 13.1], "optB88-vdW": [-0.67, 0.05, 13.0, 13.1, 13.1], "RPBE": [-0.66, 0.04, 13.0, 13.1, 13.1], "bonds_at_the_saddle": "H–H 1.18 Å", "log10_prefactor": 13.4}, {"step": "H2* → H2(g)", "values": "as above"}], "tmm*": [{"step": "tmm* → CH2C(CH)CH2* + H*", "rev-vdW-DF2": [0.2, 0.77, 6.4, 7.6, 8.4], "r²SCAN+rVV10": [0.14, 0.75, 6.6, 7.7, 8.5], "optB88-vdW": [0.34, 0.91, 5.0, 6.4, 7.4], "RPBE": [0.33, 0.88, 5.2, 6.6, 7.6], "bonds_at_the_saddle": "C–H 1.60 Å", "log10_prefactor": 14.4}], "CO*": [{"step": "CO* → CO(g)", "values": "as above"}, {"step": "CO* → C* + O*", "rev-vdW-DF2": [-0.25, 2.03, -8.7, -5.1, -2.5], "r²SCAN+rVV10": [-0.44, 2.07, -9.1, -5.4, -2.8], "optB88-vdW": [-0.18, 2.13, -9.8, -5.9, -3.2], "RPBE": [0.21, 2.42, -12.9, -8.5, -5.4], "bonds_at_the_saddle": "C–O 1.77 Å", "log10_prefactor": 12.8}]}, "the_precursor_alone": {"about": "One dose and purge of the precursor on the clean face at 400 °C, in rev-vdW-DF2's simulation.", "gases_given_off_less_taken_up_per_nm2": {"CO(g)": 13, "H2(g)": 10, "Ru(tmm)(CO)3(g)": -4.3, "C2H2(g)": 2.2, "CH3CCH(g)": 0.023}, "left_on_each_nm2": {"C2*": 5.3, "CHC*": 0.43, "CH2CC*": 0.36, "CH*": 0.33, "C*": 0.052}, "one_of_its_routes": "Ru(tmm)(CO)3(g) → Ru(s) + C2H2(g) + 3 CO(g) + 2 H2(g) + C2*", "steps": [{"step": "Ru(tmm)(CO)3(g) → Ru(tmm)(CO)3*", "values": "as above"}, {"step": "Ru(tmm)(CO)3* → Ru(CH2C(CH)CH2)(CO)3* + H*", "values": "as above"}, {"step": "Ru(CH2C(CH)CH2)(CO)3* → Ru(CO)3* + CH2C(CH)CH2*", "values": "as above"}, {"step": "Ru(CO)3* → Ru(CO)2* + CO*", "values": "as above"}, {"step": "CH2C(CH)CH2* → CH2C(C)CH2* + H*", "values": "as above"}, {"step": "CH2C(C)CH2* → CH2C(C)CH* + H*", "values": "as above"}, {"step": "CH2C(C)CH* → CH2CC* + CH*", "values": "as above"}, {"step": "Ru(CO)2* → Ru(CO)* + CO*", "values": "as above"}, {"step": "CH2CC* → CH2C* + C*", "values": "as above"}, {"step": "Ru(CO)* → Ru* + CO*", "values": "as above"}, {"step": "CH2C* → CHC* + H*", "rev-vdW-DF2": [-0.1, 0.81, 6.2, 7.5, 8.4], "r²SCAN+rVV10": [-0.18, 0.77, 6.6, 7.8, 8.7], "optB88-vdW": [0.03, 0.94, 4.8, 6.3, 7.4], "RPBE": [0.05, 0.93, 4.9, 6.4, 7.4], "bonds_at_the_saddle": "C–H 1.48 Å", "log10_prefactor": 14.6}, {"step": "CHC* → C2* + H*", "rev-vdW-DF2": [0.48, 1.31, 0.7, 2.9, 4.5], "r²SCAN+rVV10": [0.42, 1.31, 0.7, 2.9, 4.5], "optB88-vdW": [0.52, 1.35, 0.3, 2.6, 4.2], "RPBE": [0.55, 1.37, 0.0, 2.4, 4.0], "bonds_at_the_saddle": "C–H 1.60 Å", "log10_prefactor": 14.4}, {"step": "CO* → CO(g)", "times": "3", "values": "as above"}, {"step": "C* + H* → CH*", "values": "as above"}, {"step": "2 CH* → C2H2*", "rev-vdW-DF2": [0.42, 1.22, -0.2, 2.1, 3.7], "r²SCAN+rVV10": [0.53, 1.34, -1.6, 1.0, 2.7], "optB88-vdW": [0.45, 1.23, -0.4, 2.0, 3.6], "RPBE": [0.38, 1.17, 0.3, 2.5, 4.1], "bonds_at_the_saddle": "C–C 2.09 Å", "log10_prefactor": 12.8}, {"step": "C2H2* → C2H2(g)", "rev-vdW-DF2": [3.22, 3.22, -17.1, -11.2, -7.1], "r²SCAN+rVV10": [3.5, 3.5, -20.1, -13.7, -9.2], "optB88-vdW": [3.0, 3.0, -14.8, -9.3, -5.5], "RPBE": [2.42, 2.42, -8.7, -4.2, -1.1], "log10_prefactor": 17.1}, {"step": "2 H* → H2*, with no saddle by assumption", "times": "2", "values": "as above"}, {"step": "H2* → H2(g)", "times": "2", "values": "as above"}, {"step": "Ru* → Ru(s)", "values": "as above"}]}, "by_thermodynamics": {"about": "Each reactant's most favourable overall reaction by itself or with the film, whatever its rate, among the calculated solids and this network's gases, by rev-vdW-DF2's free energy at 300 °C.", "Ru(tmm)(CO)3": {"reaction": "Ru(tmm)(CO)3(g) → Ru(s) + 4 C(s) + 3/2 CO2(g) + 3/2 CH4(g)", "electronic energy, and free energy at 200, 300 and 400 °C with each gas at 1 bar, in eV": {"rev-vdW-DF2": [-3.36, -4.34, -4.53, -4.72], "r²SCAN+rVV10": [-3.42, -4.4, -4.59, -4.78], "optB88-vdW": [-3.28, -4.26, -4.45, -4.64], "RPBE": [-2.65, -3.63, -3.83, -4.01]}, "agreement": "The functionals agree on the sign at 300 °C, where they differ by up to 0.76 eV, or 17% of its mean size."}, "HI": "none", "H2": "none"}, "decomposition_in_the_gas": {"method": "Single points in Gaussian bases in our DFT code, on PBE0-D3(BJ) structures, for the single steps that a search with the learned potential OrbMol-v2 found likeliest. Saddles have transition-state theory's rates, and bonds that break without one a ceiling, from rejoining at every collision. The rates are for 10 Pa of the vapour in 100 Pa of N2, and are forward ones alone, so less is lost where the products rejoin. Surfaces, chains and routes of several steps aren't counted, and can be far faster. Against 5 measured rates of silanes' and aluminium alkyls' eliminations at high pressure, the rates were off by a mean factor of 18.1 in ωB97M-V, 19.8 in PBE0-D3(BJ) and 86.0 in r²SCAN-D4. As free-energy barriers, in ωB97M-V, 8 differences between them of over 0.2 eV (0.68 on average) were 29% off, and 100% had the right sign. So ωB97M-V missed our pass mark (tenfold, with differences under 50% off and 85% right in sign). No transition metal's rate was checked, nor the slowing at low pressure. These rates aren't in the simulation.", "Ru(tmm)(CO)3": {"fastest_at_400_°C": "Ru(tmm)(CO)3 → Ru(tmm)(CO)2 + CO", "log10 of a ceiling on the calculated channels' forward rate per second at 200, 300 and 400 °C": {"ωB97M-V": [-0.9, 2.5, 4.6], "PBE0-D3(BJ)": [-3.2, 0.6, 3.2], "r²SCAN-D4": [-3.7, 0.2, 2.9], "ωB97M(2)": [-2.6, 1.1, 3.6], "CCSD(T)": [-1.5, 2.0, 4.3]}}, "HI": {"fastest_at_400_°C": "HI → H + I", "log10 of a ceiling on the calculated channels' forward rate per second at 200, 300 and 400 °C": {"ωB97M-V": [-24.1, -18.8, -15.0], "PBE0-D3(BJ)": [-24.3, -18.9, -15.1], "r²SCAN-D4": [-24.6, -19.2, -15.3], "ωB97M(2)": [-24.9, -19.4, -15.6], "CCSD(T)": [-25.1, -19.6, -15.7]}}, "H2": {"fastest_at_400_°C": "H2 → 2 H", "log10 of a ceiling on the calculated channels' forward rate per second at 200, 300 and 400 °C": {"ωB97M-V": [-39.8, -31.6, -25.8], "PBE0-D3(BJ)": [-38.0, -30.1, -24.5], "r²SCAN-D4": [-39.4, -31.3, -25.6], "ωB97M(2)": [-39.8, -31.6, -25.8], "CCSD(T)": [-40.2, -31.9, -26.1]}}}}, "simulated_growth": {"about": "Simulated every 25 °C. Growth is the metal's atoms a nm² in the last cycle, and counts from 0.15. It's unlimited, as in chemical vapour deposition, if it's over 30 or if a dose of the precursor by itself still deposits over a quarter as much after 200 to 1,900 s of it, on the shared steps, which lack any traps or routes that this cycle's add. That deposit may then still be changing, by tenfold or more. What one reactant deposits otherwise is named at about that share, and etching is a net loss of the metal. Such rates assume an endless supply of gas. Self-limited growth needn't be saturated, since the cycle may clear the residues that stop a reactant by itself. A window is where growth is self-limited, the metal's share of the deposit is within 9 at.% of the film's, the precursor doesn't go on depositing with its residues, and no foreign solid is named. One is named only if it's favoured at the end of every dose (in unlimited growth, of the precursor's), among the elements and the incomplete set of compounds, nearly all binary, that were calculated. The face also has to hold over one atom a nm² of each of its foreign elements, even if only in whole ligands, so a solid may be favoured within a window too. Of several, the one that gains most for each of its atoms is named, though another may be more stable. Wherever growth passed those tests as self-limited, up to five cycles were also run with the precursor's dose 100 times as long, and likewise with that of any co-reactant with Al or Zn. The precursor's part of a deposit is its metal, and that co-reactant's is all the rest. Unless that part was then under 4.5 atoms a nm², or under 7.5 times the usual growth, whole runs followed with the dose 10 and 100 times as long, and one that swings gives its mean. A rise from one length to the next is steep if each usual dose's length adds over 0.15 atoms a nm², and over a quarter of the usual growth. Growth doesn't count as self-limited where that part passes 45 atoms a nm² (80 for the precursor on a metal, with a co-reactant of Si or B, or with one of Al or Zn where the precursor alone deposits under 0.15) with or after a steep rise, even if it then levels off. Where the hundredfold dose gave under 45, but over 13.5 and over 22.5 times the usual growth, a dose 1,000 times as long was run too, which counts only if its own rise is steep. All those runs start from the clean face, which a longer dose can poison sooner, so a rise can be missed. The amounts are given up to 400 °C, and not for the further runs. All four functionals put every checked deposition from a halide, a carbonyl or RuO4 too far uphill, by about half of its enthalpy's mean size, so a lack of growth, or etching, may be false even where they agree.", "doubt": "The precursor's carbon has no sink in the model's main runs, so any that stays shuts the face, and limits the growth by assumption. A lack of deposition by the precursor alone, or a window's upper end, is therefore no sign that it's stable. In the other limit, if its carbon can also become graphite with no barrier, which may be too easy, the precursor alone first goes on depositing at 300 °C in rev-vdW-DF2. Only bare C atoms and chains become graphite, so any other fragments can jam the face, and delay that by over 100 K. ", "rev-vdW-DF2": {"outcomes": {"50 to 125 °C": "no growth of Ru, with solid C favoured", "150 to 375 °C": "self-limited growth, with solid C favoured", "400 °C": "self-limited growth, with solid C favoured; the precursor by itself deposits more if its residues can form RuC (which is unstable to its elements at 300 °C, and so stands for an impure film)", "425 °C": "growth, with solid C favoured; the deposit rises steeply with a longer dose of Ru(tmm)(CO)3, to several layers; the precursor by itself deposits more if its residues can form RuC (which is unstable to its elements at 300 °C, and so stands for an impure film)", "450 to 650 °C": "unlimited growth, with solid C favoured; the precursor by itself deposits more if its residues can form RuC (which is unstable to its elements at 300 °C, and so stands for an impure film)"}, "°C": [100, 150, 200, 250, 300, 350, 400], "Ru in a cycle": [0.044, 0.29, 0.87, 0.79, 1.5, 2.5, 3.4], "Ru from the precursor alone, with no sink for its carbon": [0, 0, 0, 0, 0.01, 0.12, 0.43], "the same if its residues can form solids": [0, 0, 0.0057, 0, 0.0053, 0.26, 1.4], "Ru from the precursor alone, if its residues can form solids, and its carbon graphite, with no barrier": [0.018, 0, 0, 0, 5.3, 5.5, 9.0], "atoms a nm² in a cycle with longer doses of Ru(tmm)(CO)3": {"375 °C": {"times as long": [1, 10, 100], "Ru": [2.9, 5.0, 25]}, "400 °C": {"times as long": [1, 10, 100], "Ru": [3.4, 8.6, 56]}}, "still_changing_in_the_last_cycle": "100 °C", "earlier_cycles_that_did_grow_where_the_last_doesn't,_if_ten_or_more": {"100 °C": 40, "125 °C": 40}, "C left in broken ligands by its first dose": [8.2, 15, 16, 15, 15, 14, 13], "at_125_°C_where_the_cycles_give_no_growth": {"left_on_each_nm2": {"CH*": 14, "I*": 6.9, "H*": 2.0}, "most_limiting_step": "CH3* + H* → CH4*, in the dose and purge of H2. Its barrier on the bare face is 1.16 eV. Made ten times faster both ways, it raises the growth a few cycles later from 0.098 to 0.38, the most of 21 tried that pile up no residue. Over the last 20 of 200 more cycles the mean growth is 0.42 with that haste, and 0.098 without."}}, "r²SCAN+rVV10": {"outcomes": {"50 to 100 °C": "no growth of Ru, with solid C favoured", "125 to 175 °C": "self-limited growth, with solid C favoured", "200 to 225 °C": "no growth of Ru", "250 to 300 °C": "self-limited growth, with solid C favoured", "325 to 400 °C": "self-limited growth", "425 to 450 °C": "self-limited growth; the precursor by itself deposits more if its residues can form RuC (which is unstable to its elements at 300 °C, and so stands for an impure film)", "475 °C": "growth; the deposit rises steeply with a longer dose of Ru(tmm)(CO)3, to several layers; the precursor by itself deposits more if its residues can form RuC (which is unstable to its elements at 300 °C, and so stands for an impure film)", "500 to 650 °C": "unlimited growth, with solid C favoured; the precursor by itself deposits more if its residues can form RuC (which is unstable to its elements at 300 °C, and so stands for an impure film)"}, "°C": [100, 150, 200, 250, 300, 350, 400], "Ru in a cycle": [0.1, 0.18, 0.025, 0.53, 2.8, 3.3, 3.6], "Ru from the precursor alone, with no sink for its carbon": [0.014, 0, 0, 0, 0, 0.042, 0.21], "the same if its residues can form solids": [0.014, 0, 0, 0, 0, 0.067, 0.51], "Ru from the precursor alone, if its residues can form solids, and its carbon graphite, with no barrier": [0.015, 0, 0, 0, 0.0056, 5.4, 6.0], "earlier_cycles_that_did_grow_where_the_last_doesn't,_if_ten_or_more": {"200 °C": 16}, "C left in broken ligands by its first dose": [7.9, 11, 16, 16, 15, 15, 14], "at_100_°C_where_the_cycles_give_no_growth": {"left_on_each_nm2": {"H*": 9.8, "CO*": 7.3, "I*": 6.9, "CH*": 4.1}, "most_limiting_step": "CO* → CO(g), in the dose and purge of Ru(tmm)(CO)3. Its barrier on the bare face is 2.22 eV. Made ten times faster both ways, it raises the growth a few cycles later from 0.1 to 0.25, the most of 10 tried that pile up no residue. Over the last 20 of 200 more cycles the mean growth is 0.19 with that haste, and 0.1 without."}}, "optB88-vdW": {"outcomes": {"50 to 75 °C": "no growth of Ru, with solid C favoured", "100 to 350 °C": "self-limited growth, with solid C favoured", "375 to 650 °C": "unlimited growth, with solid C favoured; the precursor by itself deposits more if its residues can form RuC (which is unstable to its elements at 300 °C, and so stands for an impure film)"}, "°C": [100, 150, 200, 250, 300, 350, 400], "Ru in a cycle": [0.16, 0.54, 0.53, 1.1, 3.3, 4.3, 6.2], "Ru from the precursor alone, with no sink for its carbon": [0, 0, 0, 0.0052, 0.024, 0.96, 3.9], "the same if its residues can form solids": [0, 0, 0.006, 0, 0.047, 1.1, 6.3], "Ru from the precursor alone, if its residues can form solids, and its carbon graphite, with no barrier": [0, 0, 0, 0, 5.2, 5.5, 10], "C left in broken ligands by its first dose": [8.3, 16, 15, 15, 15, 14, 12], "at_75_°C_where_the_cycles_give_no_growth": {"left_on_each_nm2": {"CH*": 7.2, "I*": 6.9, "CO*": 5.3, "H*": 2.9}, "most_limiting_step": "None was confirmed. Making CO* → CO(g) ten times faster both ways raises the growth a few cycles later from 0.06 to 0.24, the most of 11 tried that pile up no residue, but that gain fades. Over the last 20 of 200 more cycles the mean growth is 0.064 with that haste, and 0.049 without. No other step was followed so long."}}, "RPBE": {"outcomes": {"50 to 125 °C": "no growth of Ru, with solid C favoured", "150 to 625 °C": "self-limited growth, with solid C favoured", "650 °C": "self-limited growth"}, "°C": [100, 150, 200, 250, 300, 350, 400], "Ru in a cycle": [0.032, 0.17, 0.19, 0.38, 0.4, 0.37, 0.36], "Ru from the precursor alone, with no sink for its carbon": [0, 0, 0, 0, 0, 0, 0], "Ru from the precursor alone, if its residues can form solids, and its carbon graphite, with no barrier": [0, 0, 5.4, 58, 910, 3600, 4700], "still_changing_in_the_last_cycle": "75 °C", "earlier_cycles_that_did_grow_where_the_last_doesn't,_if_ten_or_more": {"75 °C": 10, "100 °C": 11}, "C left in broken ligands by its first dose": [5.5, 9.5, 9.1, 7.7, 5.0, 4.2, 4.2], "at_125_°C_where_the_cycles_give_no_growth": {"left_on_each_nm2": {"I*": 5.0, "C*": 3.1, "CHC*": 0.66, "CH*": 0.16}, "most_limiting_step": "CH2CH* + H* → C2H4*, in the dose and purge of H2. Its barrier on the bare face is 0.58 eV. Made ten times faster both ways, it raises the growth a few cycles later from 0.1 to 0.26, the most of 19 tried that pile up no residue. Over the last 20 of 200 more cycles the mean growth is 0.26 with that haste, and 0.1 without."}}, "rev-vdW-DF2, if every adsorbate crowds every other": {"50 to 200 °C": "no growth of Ru, with solid C favoured", "225 to 300 °C": "self-limited growth, with solid C favoured", "325 to 650 °C": "unlimited growth, with solid C favoured; the precursor by itself deposits more if its residues can form RuC (which is unstable to its elements at 300 °C, and so stands for an impure film)"}, "rev-vdW-DF2, if a metal atom can join or leave the film with one halogen, as at a kink": {"50 to 125 °C": "no growth of Ru, with solid C favoured", "150 to 375 °C": "self-limited growth, with solid C favoured", "400 °C": "self-limited growth, with solid C favoured; the precursor by itself deposits more if its residues can form RuC (which is unstable to its elements at 300 °C, and so stands for an impure film)", "425 °C": "growth, with solid C favoured; the deposit rises steeply with a longer dose of Ru(tmm)(CO)3, to several layers; the precursor by itself deposits more if its residues can form RuC (which is unstable to its elements at 300 °C, and so stands for an impure film)", "450 to 650 °C": "unlimited growth, with solid C favoured; the precursor by itself deposits more if its residues can form RuC (which is unstable to its elements at 300 °C, and so stands for an impure film)"}}, "one_simulated_cycle": {"about": "Cycle 15 of rev-vdW-DF2's simulation at 275 °C, on each nm². Only the largest amounts are given.", "doses": [{"dose": "Ru(tmm)(CO)3", "gases_given_off_less_taken_up": {"CO(g)": 3.4, "Ru(tmm)(CO)3(g)": -1.1, "H2(g)": 1.1, "C2H2(g)": 0.22}, "left_after_its_purge": {"I*": 6.9, "CH*": 4.0, "CHC*": 1.9, "CH2CC*": 1.6, "C2*": 0.78, "CH3CC*": 0.063}}, {"dose": "HI", "gases_given_off_less_taken_up": {"HI(g)": -6.2, "I2(g)": 3.1, "H2(g)": 3.1, "C2H2(g)": 0.11}, "left_after_its_purge": {"I*": 6.9, "CH*": 3.8, "CHC*": 1.9, "CH2CC*": 1.6, "C2*": 0.73, "CH3CC*": 0.059}}, {"dose": "H2", "gases_given_off_less_taken_up": {"H2(g)": -2.9, "CH4(g)": 1.1, "C2H4(g)": 0.85, "CH3CHCH2(g)": 0.35}, "left_after_its_purge": {"I*": 6.9, "CHC*": 2.2, "CH*": 2.0, "C2*": 0.82, "C*": 0.7, "CH2CC*": 0.5}}]}, "simulated_window_up_to_400_°C": {"rev-vdW-DF2": "none", "r²SCAN+rVV10": "325 to 400 °C", "optB88-vdW": "none", "RPBE": "none", "agreement": "The functionals disagree on whether there is one.", "rev-vdW-DF2, if every adsorbate crowds every other": "none", "rev-vdW-DF2, if a metal atom can join or leave the film with one halogen, as at a kink": "none", "what the precursor's own deposition leaves of each window if its carbon can also become graphite with no barrier": {"r²SCAN+rVV10": "none"}, "self-limited growth, without the window's other conditions": {"rev-vdW-DF2": "150 to 400 °C", "r²SCAN+rVV10": "125 to 175 and 250 to 400 °C", "optB88-vdW": "100 to 350 °C", "RPBE": "150 to 400 °C"}}}